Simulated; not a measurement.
{"formula": "LuTiO3", "space_group": "Cc", "property": "band gap", "method": {"name": "HSE06, without phonons or spin–orbit coupling", "program": "dft", "known_error": "In our tests on seven magnetic oxides of Ti or V, HSE06's gap was 0.9 to 2.2 eV wider than the measured one."}, "notes": ["The least direct gap is taken within one spin.", "HSE06's band edges were sought on its k-mesh, at points where the ground state's bands lie at or near their edges, and where its own levels pointed to a narrower gap. So a place that symmetry doesn't fix is usually taken from those bands, and is only rough.", "HSE06 can hold up moments and open a false gap in a compound that is really a metal, as many with one d electron or a mixed valence are.", "Coordinates of k are in the reciprocal axes of the conventional cell.", "The remaining notes are on the crystal's structure and ground state.", "r²SCAN+U can choose the wrong magnetic order, or give one to a crystal that really has none.", "A U can give moments to a compound with one d electron that really has none, as it does the metal SrVO₃, and VO₂, whose ions really pair."], "caution": "The crystal's structure or ground state is in some doubt; see the notes after the results.", "values": {"band_gap_eV": 1.56, "gap_type": "indirect", "valence_top_at": "near k = (0, 0.6, 0)", "conduction_bottom_at": "Γ", "least_direct_gap_eV": 1.66, "least_direct_gap_at": "Γ", "sizes_of_the_largest_moments_within_atomic_spheres_μB": {"Ti": 0.64}}, "structure": {"cell": {"a": 10.385, "b": 5.989, "c": 11.792, "beta": 90.39}, "sites": [["Lu", "4a", 0, 0.0035, 0], ["Lu", "4a", 0.1619, 0.4967, 0.4563], ["Lu", "4a", 0.328, 0.0053, 0.0021], ["Ti", "4a", 0.1852, 0.1874, 0.7325], ["Ti", "4a", 0.3307, 0.384, 0.2326], ["Ti", "4a", 0.4721, 0.1896, 0.7332], ["O", "4a", 0.0061, 0.0061, 0.7134], ["O", "4a", 0.0082, 0.347, 0.0707], ["O", "4a", 0.1553, 0.4873, 0.2599], ["O", "4a", 0.1634, 0.1467, 0.9023], ["O", "4a", 0.1647, 0.1937, 0.561], ["O", "4a", 0.317, 0.357, 0.0684], ["O", "4a", 0.3311, 0.0185, 0.2086], ["O", "4a", 0.346, 0.3199, 0.3925], ["O", "4a", 0.4795, 0.1804, 0.8968]], "relaxed_in": "r²SCAN+U (U = 1.4 eV on Ti)", "starting_structure": "a guess, made by putting other elements into another crystal's structure, and relaxing or resizing it with learned potentials"}, "ground_state": {"method": "r²SCAN+U", "program": "dft", "energy_above_hull_meV_per_atom": 21, "band_gap_eV": 0.87, "magnetic_order": "ferromagnetic", "kind_of_order_is_decided_in_this_method": false}, "notes_on_the_results": {"notes": ["Both edges belong to the majority spin.", "The remaining notes are on the crystal's structure and ground state.", "The crystal lies 21 meV per atom above another structure of this formula, one from the Materials Project in space group Pnma.", "The magnetic order is undecided, since the lowest states are too close to rank with confidence."]}, "run_times": {"this_property": ["HSE06 single point with band energies (30 atoms, 24 k-points, bands at 6 k-points, spin-polarised): 5.5 min on 16 vCPUs (AMD EPYC)."]}}